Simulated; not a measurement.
{"formula": "Sb4S3", "space_group": "R-3m", "property": "optical response and colour of a metal", "method": {"name": "r²SCAN+rVV10", "program": "dft", "known_error": "In our tests on 21 metals, its reflectance near 633 nm missed the measured one by 4 percentage points in the median, but by 19 to 28 in copper, TiN and AuAl₂, and in an earlier test by 38 in VN."}, "notes": ["The spectrum is that of independent particles, without local fields or spin–orbit coupling. The free electrons' damping isn't calculated, but taken as 0.1 eV. The transitions between bands are smeared by 0.1 eV, and their lifetimes, which would smooth peaks and dips, are left out.", "A reflectance is a flat surface's at normal incidence, and the colour is that of its mirror reflection in daylight. They and ε are means over polarisations. The film is free-standing and has that mean ε, and the sunlight is AM1.5G. The sphere is far smaller than the wavelength, and a value for a range is a mean over photon energy.", "Local fields would change ε most for light polarised perpendicular to its layers."], "caution": "Some of these results are doubtful; see the notes after them.", "values": {"unscreened_plasma_energy_of_free_electrons_eV": null, "polarisation_of_plasmon_and_onset": "none, as they are those of the mean ε", "lowest_plasmon_eV": null, "interband_onset_eV": null, "reflectance_percent": {"450 nm": 54, "550 nm": 54, "633 nm": 50, "650 nm": 49}, "permittivity_at_633_nm": {"ε1": 25, "ε2": 18}, "interband_ε2": {"0.5 eV": 16, "0.75 eV": 7.7, "1 eV": 11, "1.25 eV": 9.5, "1.5 eV": 12, "2 eV": 19, "3 eV": 25, "5 eV": 6.9}, "colour_CIELAB": {"L*": 78, "a*": -2, "b*": -1, "C*": 2}, "sunlight_absorbed_by_an_opaque_piece_percent": 51, "daylight_through_a_10_nm_film_percent": 15, "width_of_hyperbolic_range_eV": 0.0, "absorption_of_a_small_sphere_in_water_um2_per_um3": {"400 to 700 nm": 7.1, "700 to 1350 nm": 2.2}, "mean_interband_ε2_from_800_to_2500_nm": 10}, "structure": {"cell": {"a": 4.022, "c": 79.321}, "sites": [["Sb", "6c", 0, 0, 0.0342], ["Sb", "6c", 0, 0, 0.1834], ["Sb", "6c", 0, 0, 0.2554], ["Sb", "6c", 0, 0, 0.4627], ["S", "6c", 0, 0, 0.0954], ["S", "6c", 0, 0, 0.3161], ["S", "6c", 0, 0, 0.3898]], "relaxed_in": "r²SCAN+rVV10", "starting_structure": "a guess, made by putting other elements into another crystal's structure, and relaxing or resizing it with learned potentials"}, "ground_state": {"method": "r²SCAN+rVV10", "program": "dft", "energy_above_hull_meV_per_atom": 77, "magnetic_order": "none"}, "notes_on_the_results": {"notes": ["In this method it is a semimetal, whose few free carriers depend on how the Fermi level is smeared. Their plasma energy comes out about 1.2 eV (1.4 across c and 0.4 along c), which is too rough to count as a value, and the plasmon gets none either.", "Up to 8 eV, the mean ε₂ of the transitions between bands has a local peak of 29 at 2.4 eV. It is already over 1 at 0.3 eV, the lowest energy that is looked at, so no onset is given.", "At 633 nm, depending on the polarisation, it reflects 52% across c and 46% along c, a contrast of 6 points.", "The absorption of a small sphere of it in water has no strong, clear peak between 0.5 and 5 eV, but rises to 64 μm² per μm³ by 5 eV. The sphere's plasmon needs ε₁ near −3.5 and a small ε₂.", "From 7.15 eV to 8 eV, the highest that is looked at, ε₁ is negative for one polarisation and positive for another, and that is the widest of several such stretches. But to count as hyperbolic it has to be larger in size than ε₂ in both, and no such range is 0.05 eV wide. Within that stretch it comes nearest at 7.71 eV, where ε is −1.2 + 2.9i across c and 1.2 + 3.0i along c.", "The remaining notes are on the crystal's structure and ground state.", "Learned potentials relaxed some other structures of this formula and put them higher, and DFT didn't calculate them, so one may still be lower."]}, "run_times": {"this_property": ["r²SCAN+rVV10 single point with independent-particle optics (14 atoms, 256 k-points, 102 empty bands): 15 min on 16 vCPUs (AMD EPYC)."]}}